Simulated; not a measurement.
{"formula": "MnAu2Zn5", "space_group": "I4/mmm", "property": "relaxed structure and formation energy", "method": {"name": "r²SCAN", "program": "dft", "known_error": "On magnetic metals in our tests, it missed measured formation enthalpies by 0.08 eV per atom and volumes by 2% on average. Its competing phases and elements may have used any of our builds. Put on one zero, their energies agreed within 0.13 meV per atom in nine of ten, but about one magnetic run in fifty ended in another state."}, "notes": ["A learned potential took the relaxation's first steps, and DFT finished it. No distortion of lower symmetry was looked for, except any that an order of spins or orbitals brings, so the crystal may be unstable against one.", "The values with spin–orbit coupling rest on a further run, with no atom moved and the spins started along c. All the others leave it out.", "The hull is built from a list of measured and predicted phases of these elements, in the same method. Most of those were relaxed by a learned potential and then loosely by DFT, which in a few left the potential's cell as it was.", "In our tests the cohesive energies of 22 transition metals missed by 0.4 eV per atom on average, and a compound carries its elements' errors in proportion.", "The states at the Fermi level are averaged over about 0.1 eV.", "A label such as Zn1 counts that element's sites, in the structure's order.", "The formation energy is relative to antiferromagnetic δ-Mn (lower in r²SCAN than its usual form), fcc Au and hcp Zn.", "Our list of phases has no other structure of this formula, so none was compared.", "r²SCAN can give a metal moments that are too large, or that the real one lacks, and can choose the wrong order."], "values": {"formation_energy_eV_per_atom": -0.137, "energy_above_hull_meV_per_atom": 66, "cohesive_energy_eV_per_atom": 2.32, "band_gap_eV": 0.0, "states_at_fermi_level_per_eV_per_atom": 0.3, "unenhanced_sommerfeld_coefficient_mJ_per_K2_per_mol_of_atoms": 0.7, "density_g_per_cm3": 10.79, "volume_Å3_per_atom": 14.92, "magnetic_order": "antiferromagnetic", "kind_of_order_is_decided_in_this_method": true, "net_moment_μB_per_formula_unit": 0.0, "formation_energy_with_spin_orbit_eV_per_atom": -0.143, "band_gap_with_spin_orbit_eV": 0.0, "states_at_fermi_level_with_spin_orbit_per_eV_per_atom": 0.29, "dimensions_of_bonding": 3, "is_polar": false, "nearest_neighbours_Å": {"Au–Zn": 2.64, "Mn–Zn": 2.68, "Zn–Zn": 2.68}, "neighbours": {"Mn": "12 Zn (8 at 2.68 and 4 at 2.81 Å) [cuboctahedron]", "Au": "8 Zn (4 at 2.64 and 4 at 2.99 Å) and 4 Au at 2.85 Å [cuboctahedron]", "Zn1": "8 Zn at 2.68 Å and 4 Mn at 2.81 Å [cuboctahedron]", "Zn2": "4 Au (2 at 2.64 and 2 at 2.99 Å), 2 Mn at 2.68 Å and 6 Zn (2 at 2.68 and 4 at 2.81 Å) [cuboctahedron]"}, "shortest_distances_of_other_pairs_Å": {"Mn–Au": 3.54, "Mn–Mn": 3.97}, "lowest_mixture_of_other_formulas": [{"formula": "AuZn3", "space_group": "Pm-3n", "share_of_atoms": 0.778, "formation_energy_eV_per_atom": -0.18, "structure_is_from": "the Materials Project"}, {"formula": "Mn2Au", "space_group": "I4/mmm", "share_of_atoms": 0.167, "formation_energy_eV_per_atom": -0.344, "structure_is_from": "the Materials Project"}, {"formula": "MnZn3", "space_group": "Pm-3m", "share_of_atoms": 0.056, "formation_energy_eV_per_atom": -0.101, "structure_is_from": "the Materials Project"}], "energy_above_that_mixture_meV_per_atom": 66}, "structure": {"cell": {"a": 3.97, "c": 15.142}, "sites": [["Mn", "2a", 0, 0, 0], ["Au", "4e", 0, 0, 0.234], ["Zn", "2b", 0, 0, 0.5], ["Zn", "8g", 0, 0.5, 0.1187]], "relaxed_in": "r²SCAN", "before_relaxation": {"source": "a calculated one from the Alexandria database", "space_group": "I4/mmm", "cell": {"a": 3.99, "c": 15.43}, "sites": [["Mn", "2a", 0, 0, 0], ["Au", "4e", 0, 0, 0.2349], ["Zn", "2b", 0, 0, 0.5], ["Zn", "8g", 0, 0.5, 0.1178]]}}, "run_times": {"relaxation_and_ground_state": ["The learned potential PET-OMat, first guess at the structure, which DFT may not use (8 atoms): 10 s on 4 vCPUs (AMD EPYC).", "r²SCAN single point, 6 runs (spin-polarised): from 8 s (8 atoms, 400 k-points, light settings) to 24 s (16 atoms, 196 k-points, light settings) on 4 vCPUs, summing to 89 s.", "r²SCAN single point, 3 runs (16 atoms, spin-polarised): from 11 s (392 k-points) to 21 s (288 k-points, light settings) on 16 vCPUs (AMD EPYC), summing to 44 s.", "r²SCAN relaxation, 2 runs (spin-polarised, 5 steps): 13 s (8 atoms, 400 k-points) and 16 s (16 atoms, 196 k-points) on 16 vCPUs (AMD EPYC).", "r²SCAN single point with band energies (16 atoms, 392 k-points, bands at 111 k-points, spin-polarised): 30 s on 16 vCPUs (Intel Xeon).", "r²SCAN single point with density of states (16 atoms, 98 k-points, 784-point k-mesh for the density of states, spin-polarised): 19 s on 16 vCPUs (AMD EPYC).", "r²SCAN+SOC single point with density of states (16 atoms, 98 k-points, 784-point k-mesh for the density of states): 70 s on 16 vCPUs (AMD EPYC).", "Together these used 58 vCPU-minutes."]}}